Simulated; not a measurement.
{"formula": "Mg3Pd2AgIn3", "space_group": "P-62m", "property": "optical response and colour of a metal", "method": {"name": "r²SCAN", "program": "dft", "known_error": "In our tests on 21 metals, its reflectance near 633 nm missed the measured one by 4 percentage points in the median, but by 19 to 28 in copper, TiN and AuAl₂, and in an earlier test by 38 in VN."}, "notes": ["The spectrum is that of independent particles, without local fields or spin–orbit coupling. The free electrons' damping isn't calculated, but taken as 0.1 eV. The transitions between bands are smeared by 0.1 eV, and their lifetimes, which would smooth peaks and dips, are left out.", "A reflectance is a flat surface's at normal incidence, and the colour is that of its mirror reflection in daylight. They and ε are means over polarisations. The film is free-standing and has that mean ε, and the sunlight is AM1.5G. The sphere is far smaller than the wavelength, and a value for a range is a mean over photon energy. The dip is the lowest clear local minimum from 390 to 750 nm, and its place is only rough.", "The lowest plasmon is taken as the first energy at which ε₁ rises through zero with an ε₂ under 2, or under 5 if that zero is sharp. The strongest peak of energy loss can lie far higher. Over 8 eV ε₁ often grazes zero, so the plasmon can be many eV wide, and another zero could have counted. Its energy hasn't been tested against measurement."], "values": {"unscreened_plasma_energy_of_free_electrons_eV": 5.75, "least_unscreened_plasma_energy_over_polarisations_eV": 5.7, "polarisation_of_plasmon_and_onset": "none, as they are those of the mean ε", "lowest_plasmon_eV": 11.7, "interband_onset_eV": null, "reflectance_percent": {"450 nm": 63, "550 nm": 59, "633 nm": 69, "650 nm": 72}, "permittivity_at_633_nm": {"ε1": -14, "ε2": 11}, "dip_in_reflectance": {"wavelength_nm": 570, "reflectance_percent": 58}, "interband_ε2": {"0.5 eV": 83, "0.75 eV": 62, "1 eV": 42, "1.25 eV": 38, "1.5 eV": 24, "2 eV": 10, "3 eV": 12, "5 eV": 3.6}, "plasmonic_quality_−ε1/ε2_at_633_nm": 1.2, "colour_CIELAB": {"L*": 82, "a*": 4, "b*": -2, "C*": 5}, "sunlight_absorbed_by_an_opaque_piece_percent": 27, "daylight_through_a_10_nm_film_percent": 31, "width_of_hyperbolic_range_eV": 0.0, "absorption_of_a_small_sphere_in_water_um2_per_um3": {"400 to 700 nm": 16, "700 to 1350 nm": 3.2}, "mean_interband_ε2_from_800_to_2500_nm": 48}, "structure": {"cell": {"a": 7.852, "c": 3.222}, "sites": [["Mg", "3f", 0.3811, 0, 0], ["Pd", "2d", "1/3", "2/3", 0.5], ["Ag", "1a", 0, 0, 0], ["In", "3g", 0.7007, 0, 0.5]], "relaxed_in": "r²SCAN", "starting_structure": "a calculated one from the Alexandria database"}, "ground_state": {"method": "r²SCAN", "program": "dft", "energy_above_hull_meV_per_atom": 36, "magnetic_order": "none"}, "notes_on_the_results": {"notes": ["The free electrons' plasma energy is 5.75 eV (5.8 across c and 5.7 along c). With the transitions between bands, the lowest plasmon lies at 11.70 eV, where the mean ε₁ rises through zero and ε₂, with the free electrons' part, is 0.97.", "Up to 8 eV, the mean ε₂ of the transitions between bands has a local peak of 15 at 2.5 eV. It is already over 1 at 0.3 eV, the lowest energy that is looked at, so no onset is given. A clear window, in which it stays under 1 just above the plasmon, is looked for only where the plasmon lies under 5 eV.", "At 633 nm, by axis, ε is −6.9 + 9.5i across c and −27 + 14i along c. Depending on the polarisation, it reflects 61% across c and 85% along c, a contrast of 24 points.", "Between 0.5 and 5 eV, a small sphere of it in water absorbs with its most prominent peak at 2.04 eV, where its cross-section for each volume is 17 μm² per μm³ and ε is −3.8 + 9.7i for the polarisation that absorbs most. By 5 eV that cross-section has risen further, to 148. The sphere's plasmon needs ε₁ near −3.5 and a small ε₂.", "From 2.18 eV to 2.34 eV, ε₁ is negative for one polarisation and positive for another. But to count as hyperbolic it has to be larger in size than ε₂ in both, and no such range is 0.05 eV wide. Within that stretch it comes nearest at 2.24 eV, where ε is 0.63 + 15i across c and −18 + 9.8i along c."]}, "run_times": {"this_property": ["r²SCAN single point with independent-particle optics (9 atoms, 504 k-points, 125 bands, k·p interpolation between the k-points): 1.9 min on 4 vCPUs (AMD EPYC)."]}}